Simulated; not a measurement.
{"material": "amorphous Hf₀.₆Y₀.₄O₁.₈ on Si", "family": "amorphous insulators on silicon, germanium and other cubic channels", "design": {"channel": "Si", "host": "Hf", "guest": "Y", "share": 0.4, "nitrogen": 0}, "what": "band alignment of amorphous Hf₀.₆Y₀.₄O₁.₈ and Si(001), as the mean of 10 stacks", "method": "A stack is periodic, with two abrupt interfaces on Si(001), and has no native oxide, interlayer, hydrogen or fixed charge. The insulator has just enough extra anions to take the electrons of the faces' cut bonds. The insulator was melted and quenched between the faces by the learned potential PET-MAD, with every mass set to 25 u, under restraints that keep the channel whole, its back bonds free of anions, the anions apart and the film unpolarised. Then r²SCAN relaxed it for up to about eight steps at one k-point, with the channel's inner planes held, and lined up the two sides by the potentials at their atoms. The insulator's edges are medians over 6 cells of the glass alone, which PET-MAD quenched and r²SCAN relaxed. They are from PBE0 with 1/ε∞ of exact exchange, in one snapshot of PET-MAD's zero-point and 300 K vibrations. The channel's edges are HSE06's at r²SCAN's lattice, with the valence edge raised as spin–orbit coupling raises r²SCAN's. The code is our DFT code, but for the channel's lattice and spin–orbit shift and the glass's ε∞, which are VASP's. The optical permittivity is from r²SCAN in VASP.", "check_against_measurements": {"summary": "This method failed its check, against internal photoemission from one group on 12 channels and photoemission from seven groups on silicon. Between channels, a change in the insulator's conduction edge over the channel's valence edge was 0.68 eV off (root mean square), where 0.5 was allowed and predicting no change gives 0.70. A change of insulator was 0.69 eV off for electrons, against 0.64, and 0.87 for holes, against 0.92. Without silica, both were about twice as far off as predicting no change. Against internal photoemission, the conduction edges of insulators other than silica lay 0.5 eV too low on silicon, on average, and 0.5 eV too high on germanium. Barriers for holes were 0.7 eV too high on average, and Al₂O₃'s and HfO₂'s on silicon 0.9 to 2.3 eV too high. Nine of the alloy channels weren't compared, SiGe among them. The channel's gap, which the barrier for electrons subtracts, is unchecked, as are the density, the permittivity and the bonds.", "properties": {}}, "caveats": ["The potential feels no long-range field, and it sets where the ions near the interface end up, and so the interface's dipole. Melting eight pairs again in r²SCAN moved their mean barriers by up to 0.7 eV, and the standard errors leave that out.", "A stack has a gap if r²SCAN gives it over 0.3 eV at its one k-point. The others are averaged in, and the mean is unsound if they are the majority.", "By our own rule, a cell is partly crystallised if its cations' strongest Bragg peak is over half a perfect crystal's. Glassy ones have 0.15 to 0.4 of it, and some lie between.", "The hybrid's gaps of these glasses can miss those of real films by about 2 eV either way. Silica's is 9.9 eV against a measured 8.9 (Afanas'ev and Stesmans, 2000)."], "against_photoemission": "This very pair wasn't compared. In the check's HfO₂ on Si, the insulator's conduction edge over the channel's valence edge is 0.65 eV below the median of 3 series of measurements (whose values span 0.1 eV), and the barrier for holes is 1.12 eV above the median of 6 series of measurements (whose values span 0.6 eV). In the check's Hf₀.₇Si₀.₃O₂ on Si, the insulator's conduction edge over the channel's valence edge is 0.37 eV below the median of 2 series of measurements (whose values span 0.5 eV), and the barrier for holes is 1.20 eV above the median of 2 series of measurements (whose values span 0.6 eV). In the check's Hf₀.₉Si₀.₁O₂ on Si, the insulator's conduction edge over the channel's valence edge is 0.25 eV below one group's measured value, and the barrier for holes is 0.63 eV above one group's measured value. This design may miss by another amount.", "percent_of_stacks_with_a_gap": 100.0, "channel_gap_ev": 1.117, "values": {"electron_barrier_ev": 1.6, "hole_barrier_ev": 3.505, "insulator_gap_ev": 6.223, "density_g_cm3": 7.385, "optical_permittivity": 3.933}, "standard_errors_of_sampling": {"electron_barrier_ev": 0.123, "hole_barrier_ev": 0.118, "insulator_gap_ev": 0.034, "density_g_cm3": 0.122, "optical_permittivity": 0.044}, "standard_deviation_between_stacks_ev": 0.358, "with_the_glass_edges_from": {"r2scan": {"electron_barrier_ev": 1.034, "hole_barrier_ev": 2.493}, "hse06": {"electron_barrier_ev": 1.353, "hole_barrier_ev": 3.207}, "dielectric_dependent_pbe0_at_rest": {"electron_barrier_ev": 1.734, "hole_barrier_ev": 3.604}}, "partly_crystallised_but_counted_with_the_rest": {"stacks": "0 of 10", "cells_of_the_glass": "0 of 6"}, "definitions": "The barrier for holes is the channel's valence edge less the insulator's, and that for electrons is the insulator's conduction edge less the channel's. By our own rule, the glass's valence edge passes over one filled level for every 20 anions, which in oxides usually puts it 0.2 to 0.7 eV under the highest, and with nitrogen can put it further. Its conduction edge passes over up to as many empty levels that are spread over fewer than ten atoms.", "run_times": ["r²SCAN and HSE06 on the channel's crystal in our DFT code (8 atoms): 26 s on 16 vCPUs (Intel Xeon).", "melt, quench and vibrations of the glass with PET-MAD, 6 runs (98 atoms): 840 to 2,574 s each on 4 vCPUs (AMD EPYC, Intel Xeon).", "r²SCAN relaxation of the glass in our DFT code, 6 runs (98 atoms): 110 to 1,325 s each on 16 vCPUs (AMD EPYC, Intel Xeon).", "levels of the glass in our DFT code, once with HSE06 and twice with dielectric-dependent PBE0, 6 runs (98 atoms): 412 to 1,794 s each on 16 vCPUs (AMD EPYC, Intel Xeon).", "melt and quench of the insulator on the channel with PET-MAD, 10 runs (216 atoms): 438 to 1,717 s each on 16 vCPUs (AMD EPYC, Intel Xeon).", "r²SCAN relaxation of the stack in our DFT code, 10 runs (216 atoms): 121 to 607 s each on 16 vCPUs (AMD EPYC, Intel Xeon)."]}